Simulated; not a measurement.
{"formula": "Cs2Pa3PuO12", "space_group": "R-3m", "property": "refractive index and optical absorption", "method": {"name": "r²SCAN by independent particles, moved to HSE06's gap, without excitons, local fields, phonons or spin–orbit coupling", "program": "dft", "known_error": "We have no test on magnets, and in our tests on 54 other crystals with direct gaps over 1.2 eV, it missed the refractive index measured below the gap by 3% on average."}, "notes": ["Spin–orbit coupling, which is left out, splits a partly filled f shell, and may change the gap and this spectrum markedly.", "The onsets share the error of HSE06's gap. We have no test on such magnets, and in our tests on four magnetic dioxides of actinides HSE06 missed the measured gap by 0.3 eV on average.", "The remaining notes are on the crystal's structure and ground state.", "Few compounds of Pa have been made, so a missing competing phase is likelier than usual.", "A partly filled 5f shell has several states in r²SCAN, and a calculation can end in one that is up to 0.1 eV per atom above the lowest, with another gap and another ranking of the magnetic orders.", "r²SCAN puts the filled 5f levels of plutonium too high and the empty ones too low, so the real gap may be much wider than r²SCAN's, as it was by 1.5 to 2 eV in our tests of three dioxides.", "With spin–orbit coupling a gap in r²SCAN is usually too narrow, so it needn't be nearer the real one than the gap without.", "r²SCAN can choose the wrong magnetic order, or give one to a crystal that really has none."], "caution": "The crystal's structure or ground state is in some doubt; see the notes after the results.", "values": {"refractive_index_at_long_wavelengths": 2.02, "electronic_permittivity": 4.07, "refractive_index_at_589_nm": 2.12, "refractive_index_at_589_nm_by_polarisation": {"across c": 2.11, "along c": 2.15}, "birefringence_at_long_wavelengths": 0.012, "birefringence_at_589_nm": 0.04, "abbe_number": 10, "onset_of_direct_absorption_at_1_per_μm_eV": 2.9, "onset_above_band_gap_eV": 0.06, "onset_of_direct_absorption_at_10_per_μm_eV": 3.14, "direct_absorption_at_589_nm_per_μm": 0, "efficiency_of_an_ideal_solar_cell_0.5_μm_thick_by_direct_absorption_percent": 5.7}, "structure": {"cell": {"a": 7.973, "c": 19.64}, "sites": [["Cs", "6c", 0, 0, 0.3796], ["Pa", "9d", 0.5, 0, 0.5], ["Pu", "3a", 0, 0, 0], ["O", "18h", 0.119, 0.881, 0.9423], ["O", "18h", 0.1274, 0.8726, 0.1913]], "relaxed_in": "r²SCAN", "starting_structure": "a calculated one from the Alexandria database"}, "ground_state": {"method": "r²SCAN", "program": "dft", "energy_above_hull_meV_per_atom": 27, "magnetic_order": "antiferromagnetic"}, "notes_on_the_results": {"notes": ["Every transition is moved up by 1.02 eV, which makes the least direct gap 2.87 eV, as in HSE06. The band gap in HSE06 is 2.84 eV, and without phonons nothing is absorbed between the two.", "The transition across r²SCAN's least direct gap is weak: its Kane energy 2|p|²/m is 0.10 eV, as a mean over polarisations (0.00 across c and 0.31 along c). That is summed over the 3 transitions within about 0.03 eV of the lowest. The first transition at that point whose mean Kane energy is 1 eV or more lies 2.22 eV higher.", "The polarisations' onsets lie close together: their spread, from where one reaches 1 per μm to where all do, is 0.06 eV.", "Up to 10 eV, the mean ε₂, smoothed by 0.1 eV, has peaks of 2.2 at 3.3 eV, 3.8 at 6.2 eV and 4.1 at 6.9 eV.", "Sunlight (AM1.5G) offers 2.8 mA/cm² above the band gap of 2.84 eV, of which a film 500 nm thick on a mirror, with no reflection at its front, absorbs 2.4. With only the radiative loss of a perfect absorber with that gap, a film's efficiency would be 5.7%.", "In a magnet one shift for all transitions is crude, and those within an ion's own shell, which colour many such crystals, are missing. With Pa and Pu, spin–orbit coupling could lower the edge by anything from almost nothing to about 1.2 eV, and no value from this spectrum is corrected for that. If p, d or f levels of Pa and Pu form a band edge, spin–orbit coupling mixes them, which can brighten a weak or forbidden transition, though not one that parity forbids. r²SCAN misplaces the f levels of Pa and Pu, so the transitions from or to them are unreliable.", "The remaining notes are on the crystal's structure and ground state.", "The ground state's moments on plutonium are the spins alone, without the orbital moments that spin–orbit coupling brings. The real moments on plutonium, and their order, may be quite different, or they may vanish.", "The spins lie 8.0 Å or more apart and hardly couple, so they would be paramagnetic at all but the lowest temperatures.", "The ground state's band edges weren't searched for again with spin–orbit coupling, so its gap with that may be too wide."]}, "run_times": {"this_property": ["HSE06 single point with band energies, 2 runs (36 atoms, 16 k-points, bands at 3 k-points, spin-polarised): 5.7 to 6.6 min each on 32 vCPUs.", "PBEsol+U single point, 2 runs (36 atoms, 4 k-points, spin-polarised): 26 to 58 s each on 4 vCPUs (Intel Xeon).", "PBEsol+U search for the lowest filling of the orbitals (36 atoms, 4 k-points, spin-polarised, light settings): 61 s on 4 vCPUs (Intel Xeon).", "r²SCAN single point with independent-particle optics, 2 runs (36 atoms, 64 k-points, spin-polarised): 54 s (1 k-point for the optics, 153 empty bands) and 22 min (234 empty bands, k·p interpolation between the k-points) on 16 vCPUs (Intel Xeon).", "Together these used 13 vCPU-hours."]}}